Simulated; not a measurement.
{"formula": "Rb2SmHoTe4", "space_group": "P2/m", "property": "refractive index and optical absorption", "method": {"name": "r²SCAN+rVV10 by independent particles, moved to HSE06's gap, without excitons, local fields, phonons or spin–orbit coupling", "program": "our DFT code", "known_error": "We have no test with 4f electrons held in the core, and in our tests on 54 other crystals with direct gaps over 1.2 eV, it missed the refractive index measured below the gap by 3% on average."}, "notes": ["If p, d or f levels of Te form a band edge, spin–orbit coupling mixes them, which can brighten a weak or forbidden transition, though not one that parity forbids, and can shrink the spread between polarisations. The 4f electrons of Sm and Ho are held in the core, so every transition from or to them is missing, and the real crystal can absorb light below these onsets.", "Spin–orbit coupling, which is left out, may lower the onsets.", "The onsets share the error of HSE06's gap. In our tests on six semiconductors with 4f electrons in the core, HSE06's gap was narrower than the measured one, mostly an edge of absorption, by 0.35 eV on average and by up to 0.6.", "The remaining notes are on the crystal's structure and ground state.", "Sm and Ho are calculated as trivalent, with their 4f electrons held in the core, so those moments and levels are left out. Their PAW files are pslibrary's, regenerated with an added f projector that was set by agreement with VASP.", "Sm's empty 4f level may really lie below the conduction band, and narrow the gap.", "The ground state leaves out spin–orbit coupling, which may narrow its gap.", "The gap in r²SCAN+rVV10 is typically 20 to 30% too narrow, by our tests."], "caution": "Some of these results are doubtful; see the notes after them.", "values": {"refractive_index_at_long_wavelengths": 2.48, "electronic_permittivity": 6.17, "refractive_index_at_589_nm": 2.8, "refractive_index_at_589_nm_by_polarisation": {"perpendicular to the ab plane": 2.59, "along a": 2.9, "along b": 2.9}, "birefringence_at_long_wavelengths": 0.162, "birefringence_at_589_nm": 0.303, "abbe_number": null, "onset_of_direct_absorption_at_1_per_μm_eV": 2.74, "onset_above_band_gap_eV": 0.84, "onset_of_direct_absorption_at_10_per_μm_eV": 2.85, "direct_absorption_at_589_nm_per_μm": 0.06, "efficiency_of_an_ideal_solar_cell_0.5_μm_thick_by_direct_absorption_percent": 7.4}, "structure": {"cell": {"a": 7.809, "b": 4.506, "c": 8.831, "beta": 107.13}, "sites": [["Rb", "1a", 0, 0, 0], ["Rb", "1e", 0.5, 0.5, 0], ["Sm", "1f", 0, 0.5, 0.5], ["Ho", "1g", 0.5, 0, 0.5], ["Te", "2m", 0.24, 0, 0.7044], ["Te", "2n", 0.2712, 0.5, 0.2982]], "relaxed_in": "r²SCAN+rVV10", "starting_structure": "a calculated one from the Alexandria database"}, "ground_state": {"method": "r²SCAN+rVV10", "program": "our DFT code", "energy_above_hull_meV_per_atom": 2, "magnetic_order_without_4f_moments": "none"}, "notes_on_the_results": {"notes": ["Every transition is moved up by 0.37 eV, which makes the least direct gap 1.91 eV, as in HSE06. That is also its band gap, to within 0.02 eV.", "The transition across r²SCAN+rVV10's least direct gap, at Γ, is weak: its Kane energy 2|p|²/m is 0.03 eV, as a mean over polarisations. That is summed over the 2 transitions within about 0.03 eV of the lowest. The first transition at that point whose mean Kane energy is 1 eV or more lies 0.89 eV higher.", "Direct absorption that is under 1 per μm, but can still matter in a thick piece, begins at the least direct gap of 1.91 eV.", "Some polarisation reaches 1 per μm at 2.71 eV, and at 2.81 eV all of them do, a spread of 0.10 eV. The first polarisation lies along b and the last nearly perpendicular to the ab plane, 90° apart.", "Up to 9 eV, the mean ε₂, smoothed by 0.1 eV, has peaks of 11 at 3.2 eV, 8.8 at 5.3 eV and 8.4 at 6.4 eV.", "Light of 589 nm lies above the direct gap, so the index there is the real part of a complex one, which we haven't tested and which can change fast with the wavelength. The mean index rises by 0.4046 from 656 to 486 nm, for an Abbe number of 4.5, which doesn't count, since the crystal absorbs at or near those wavelengths.", "Sunlight (AM1.5G) offers 16.8 mA/cm² above the band gap of 1.90 eV, of which a film 500 nm thick on a mirror, with no reflection at its front, absorbs 5.1. With only the radiative loss of a perfect absorber with that gap, a film's efficiency would be 7.4%."]}, "run_times": {"this_property": ["Our DFT code, HSE06 single point with band energies (8 atoms, 45 k-points, bands at 4 k-points): 3.2 min on 16 vCPUs (Intel Xeon).", "Our DFT code, r²SCAN+rVV10 single point with independent-particle optics (8 atoms, 54 k-points, 113 bands, k·p interpolation between the k-points): 96 s on 4 vCPUs (Intel Xeon).", "Our DFT code, r²SCAN+rVV10 single point with independent-particle optics (8 atoms, 54 k-points, 1 k-point for the optics, 28 empty bands): 45 s on 4 vCPUs (Intel Xeon).", "Together these used 61 vCPU-minutes."]}}